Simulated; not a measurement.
{"formula": "W2B", "space_group": "I4/mcm", "property": "surface energy and work function", "of": {"face": "(1 1 0)", "terminations": ["W, with 2 B at 0.63 Å beneath it as cut", "2 W, with W at 1.34 Å beneath it as cut"]}, "method": {"name": "r²SCAN on a slab", "program": "dft", "known_error": "In our r²SCAN tests, work functions were 0.2 eV too low on average and up to 0.7 (37 faces of 16 crystals), and five elements' mean surface energies within 21% of measurement; compounds' are untested."}, "notes": ["The surface stress is rough: in our test on one face of a metal, it went from 0.8 to 1.9 N/m with the mesh and the thickness.", "The cut breaks 48.1 W–W (2.67 to 3.04 Å) and 21.4 W–B (2.38 Å) bonds per nm², for the two new faces together.", "The slab's two sides differ, so its energy and stress are their means, and any pair of numbers is in the order of the terminations.", "The slab is bare and stoichiometric. A learned potential (PET-OMat) chose its cut and starting positions, from which r²SCAN relaxed it, with its middle held. A reconstruction may have been missed, and no other thickness was tried.", "The values leave out spin–orbit coupling."], "structure": {"cell": {"a": 5.561, "c": 4.758}, "sites": [["W", "8h", 0.1699, 0.6699, 0], ["B", "4a", 0, 0, 0.25]], "relaxed_in": "r²SCAN", "starting_structure": "a measured one from the Crystallography Open Database", "slab": {"atoms": 24, "thickness_A": 15.7, "surface_cell": {"a": 4.6, "b": 4.6, "gamma": 117.6}}}, "values": {"mean_surface_energy_J_per_m2": 3.83, "work_function_eV": [3.68, 5.01], "mean_tensile_surface_stress_averaged_over_directions_N_per_m": 3.0, "outer_atoms_move_out_from_slab_middle_A": [{"W": -0.21}, {"W": -0.17}]}, "ground_state": {"method": "r²SCAN", "program": "dft", "energy_above_hull_meV_per_atom": 0, "magnetic_order": "none"}, "notes_on_the_results": {"notes": ["Another cut of this face gives 3.78 J/m², as the mean of its two sides."]}, "run_times": {"this_property": ["The learned potential PET-OMat, screening and relaxations of candidate slabs, 3 runs (at most 112 atoms): from 57 s (1 face) to 3.0 min (13 faces) on 16 vCPUs (Intel Xeon), summing to 4.9 min.", "r²SCAN relaxation in a fixed cell, 5 runs (cell with vacuum): from 70 s (24 atoms, 64 k-points, 5 steps) to 18 min (60 atoms, 28 k-points, 13 steps) on 16 vCPUs, summing to 33 min.", "r²SCAN single point, 7 runs: from 25 s (12 atoms, 1,400 k-points) to 2.1 min (60 atoms, 50 k-points, cell with vacuum) on 16 vCPUs, summing to 6.2 min.", "r²SCAN single point, 3 runs (6 atoms): from 24 s (2,448 k-points) to 29 s (2,800 k-points) on 4 vCPUs (AMD EPYC), summing to 78 s.", "Together these used 12 vCPU-hours.", "These runs were for 5 cuts of its faces together."]}}